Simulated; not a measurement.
{"material": "amorphous SiO₂/largely crystalline HfO₂ with an oxide layer of 50% Gd and 50% P", "family": "dipole layers between amorphous silica and largely crystalline hafnia", "design": {"dopant": "P", "codopant": "Gd", "share": 50}, "added_cations_1e14_per_cm2": {"Gd": 3.63, "P": 3.63}, "method": "Learned potentials made this structure. NEP89 quenched the two films, and PET-MAD relaxed them, and then, with every mass set to 25 u, melted the middle of the stack at 5000 K, held it at 3200 K for 4.5 ps, cooled it to 1400 K in 9 ps and then to 100 K, and relaxed it. r²SCAN in VASP at 420 eV (PAW, Γ point, dipole correction) then relaxed it for up to 12 steps, towards 0.12 eV/Å. Atoms tagged 0 stayed where the potentials put them, and those tagged 2 moved as one body. A threshold shift is the vacuum step of a blank, which is the same stack with a layer of HfO₂, less this stack's. The learned potential is poor for open 4f shells, so it melted Y in place of Gd, and only the DFT relaxation tells the two apart. There Gd is trivalent, with its 4f electrons held in the core, so their levels are left out of the gap. In trials with P alone, no chain of bonds joined the silica to the hafnia in 3 of 16 cells. The shift of such a cell is that of two separate faces with the oxide between them, and not of a bonded gate stack. Our DFT code has no PAW file of Eu, Gd or Yb with 4f in the core, so VASP calculated these cells. The undoped ones are our DFT code's.", "check_against_measurements": "This method missed its check: for six elements, differences between mean shifts were 0.32 V off, where 0.25 was allowed and predicting no change gives 0.44. That supports a large change's direction, and not its size. The other quantities are unchecked. Measured with Gd alone, in other stacks: about −0.35 V from a cap of unknown dose, though +0.11 V without the gate's silicon overlayer (Caraveo-Frescas et al., Applied Physics Letters, 2012). No measured shift was compared for P.", "limits": "There is no silicon channel, gate metal or fixed charge, and the layer was put at the interface by hand. The potentials have no explicit long-range electrostatics. PET-MAD's energies favour large dipoles more than r²SCAN's do, so it probably exaggerates differences between layers. The slab's free faces can set its gap. The melt's height is fixed by an assumed volume for each oxide, which the added thickness mostly repeats.", "note": "This is one small glass. Its step scatters from glass to glass by 0.6 to 1.2 V, depending on the layer, so only the mean of many is a prediction. A state's shares are of its weight inside VASP's PAW spheres, and another division would give other shares.", "zero_of_the_shifts": "The blank only adds HfO₂ to HfO₂, which should shift nothing, yet its vacuum step lies 0.26 ± 0.05 V from that of the stack with no layer, for an unknown cause. So the zero of these shifts is unsure by about that much, and those from the blank were mostly more negative than the measured ones.", "threshold_shift_of_all_cells_V": {"mean": -0.364, "standard_error": 0.089, "cells": 127, "mean_from_the_stack_with_no_layer": -0.092}, "r2SCAN": {"vacuum_step_hafnia_less_silica_eV": -1.392, "slab_gap_eV": 4.1, "highest_filled_state_shares": {"O": 0.91, "Si": 0.0, "Hf": 0.08, "P": 0.0, "Gd": 0.01}, "lowest_empty_state_shares": {"O": 0.14, "Si": 0.0, "Hf": 0.85, "P": 0.0, "Gd": 0.0}, "threshold_shift_V": 0.053, "largest_force_left_eV_per_angstrom": 0.156, "dopants": {"Gd": {"effective_coordination_number": 6.08, "oxygen_bond_angstrom": 2.33, "share_of_its_oxygens_on_Si": 0.29, "share_of_its_oxygens_on_Hf": 0.67}, "P": {"effective_coordination_number": 3.93, "oxygen_bond_angstrom": 1.54, "share_of_its_oxygens_on_Si": 0.44, "share_of_its_oxygens_on_Hf": 0.31}}, "Si_O_Si_bridges": 42, "oxygens_on_one_Si": 13, "O_O_bonds": 0}, "structure_from_the_learned_potentials": {"cell_angstrom": [10.5, 10.5, 30.0], "elements": "O Si O O O O Si O O O Si O O O Si O O Si O Si O Si O O O Si O Si Si O Si Si O O O O Si O O O O O Si O O O O O Si Si Si Si O O O O O O O O Si O O Si Si Si O O Si O Si O Hf O O O Hf Hf Hf O O O Hf Hf O O O Hf Hf O O Hf O O O O Hf O O Hf Hf Hf O O O O O O Hf O Hf O O O O O Hf O Hf Hf O Hf O Hf O O O O O O Hf O Hf O O O O O Hf Hf O O O O O P P O Gd Gd O O Gd O O O O P O O O O P O O O O Gd", "tags": "101011110110010110111010100010111101110000100001001010100100000101101100222222211122122112121111122112221122211121212121212121212211221212111211111111111111111111111111", "positions_angstrom": [[4.59, 2.945, 16.407], [9.276, 6.598, 8.906], [6.014, 8.908, 13.62], [2.996, 5.014, 5.188], [7.756, 1.409, 11.334], [5.772, 4.25, 14.573], [0.247, 3.614, 12.177], [7.382, 7.436, 11.962], [1.563, 6.036, 6.919], [8.815, 6.323, 10.425], [9.579, 2.367, 14.676], [9.256, 2.443, 7.473], [2.486, 1.594, 8.913], [5.406, 6.42, 13.312], [8.118, 1.306, 7.362], [4.839, 8.259, 11.258], [8.556, 8.109, 15.786], [5.619, 5.34, 8.46], [3.67, 0.029, 11.769], [4.415, 9.727, 10.529], [10.082, 2.524, 13.181], [3.418, 9.474, 7.442], [3.066, 1.995, 13.433], [8.483, 7.932, 8.387], [3.906, 10.173, 14.507], [4.455, 5.193, 5.891], [5.246, 6.572, 5.529], [1.819, 4.564, 6.256], [4.079, 0.733, 13.214], [4.248, 5.209, 7.549], [5.186, 9.309, 15.0], [1.744, 2.854, 9.682], [0.319, 7.849, 15.254], [0.831, 2.621, 11.001], [0.328, 7.123, 8.852], [4.253, 4.018, 12.242], [5.891, 7.744, 12.406], [3.049, 3.777, 10.008], [0.644, 3.569, 8.76], [4.739, 2.2, 7.606], [10.146, 8.079, 6.478], [4.772, 8.794, 6.867], [8.63, 6.15, 12.084], [6.522, 4.073, 7.94], [7.016, 1.912, 6.328], [3.622, 9.763, 9.045], [6.17, 6.789, 7.987], [5.611, 1.159, 13.398], [5.922, 2.996, 6.849], [5.887, 7.631, 6.614], [6.626, 1.368, 10.217], [8.675, 8.676, 6.962], [8.033, 1.888, 14.643], [8.685, 10.321, 7.01], [5.847, 10.433, 10.344], [0.257, 4.085, 6.153], [2.465, 3.141, 6.777], [9.762, 4.857, 12.022], [2.119, 8.528, 7.296], [7.323, 1.287, 8.777], [10.026, 3.853, 7.606], [3.101, 0.407, 6.71], [5.366, 3.873, 5.589], [4.538, 3.825, 10.658], [0.922, 7.451, 7.358], [4.468, 4.318, 15.588], [5.491, 2.547, 10.387], [9.201, 5.213, 8.007], [3.03, 3.61, 13.23], [5.287, 5.146, 10.028], [3.167, 1.871, 7.457], [7.318, 8.254, 6.124], [9.691, 2.443, 23.282], [8.336, 9.447, 24.742], [3.085, 5.943, 24.752], [8.336, 5.942, 24.744], [9.704, 5.942, 23.275], [7.034, 4.19, 24.381], [9.704, 9.444, 23.274], [1.928, 1.008, 17.309], [5.562, 4.43, 19.42], [9.243, 9.377, 21.182], [1.789, 7.693, 24.382], [7.041, 7.694, 24.374], [4.388, 5.87, 21.232], [8.277, 0.707, 22.792], [5.886, 2.445, 24.81], [8.703, 0.713, 20.571], [6.747, 3.873, 20.853], [3.028, 4.185, 22.801], [0.034, 0.796, 19.593], [1.781, 0.695, 24.389], [3.315, 0.809, 19.694], [5.089, 7.362, 18.148], [0.116, 7.604, 19.251], [1.729, 5.459, 20.587], [5.359, 0.759, 20.174], [0.633, 2.443, 24.812], [5.556, 4.191, 22.997], [10.48, 1.0, 17.479], [3.262, 4.16, 20.559], [4.451, 5.943, 23.28], [0.308, 4.191, 22.999], [5.896, 5.948, 24.802], [3.039, 7.813, 19.754], [8.264, 0.997, 17.44], [3.04, 7.695, 22.798], [5.555, 0.697, 22.998], [4.439, 2.444, 23.289], [8.267, 7.652, 18.27], [1.719, 0.785, 20.883], [4.936, 9.48, 21.1], [5.897, 9.442, 24.804], [7.256, 10.0, 19.434], [5.566, 7.695, 22.986], [2.922, 3.648, 18.667], [7.034, 0.696, 24.381], [1.708, 2.81, 20.927], [4.451, 9.445, 23.282], [10.175, 7.58, 17.236], [3.077, 2.446, 24.77], [1.458, 7.513, 20.774], [8.278, 4.184, 22.793], [3.464, 1.968, 17.924], [0.644, 5.947, 24.806], [1.423, 9.421, 21.338], [3.085, 9.446, 24.754], [4.669, 2.558, 21.17], [0.307, 0.698, 22.998], [3.026, 0.707, 22.803], [4.871, 7.604, 20.344], [7.031, 1.918, 20.504], [1.783, 4.19, 24.388], [8.328, 2.445, 24.761], [5.365, 1.2, 18.214], [0.318, 7.694, 22.989], [3.182, 4.367, 14.675], [8.291, 7.695, 22.788], [8.669, 7.614, 20.404], [7.772, 9.567, 17.48], [9.498, 2.444, 21.249], [0.643, 9.44, 24.805], [2.636, 7.166, 17.125], [9.863, 9.562, 17.46], [4.634, 7.978, 15.785], [6.517, 5.561, 14.075], [9.301, 4.083, 16.942], [9.344, 6.961, 13.453], [6.613, 1.924, 16.332], [10.436, 4.156, 20.262], [6.805, 6.913, 20.251], [9.607, 5.538, 17.301], [6.904, 5.695, 18.198], [7.516, 5.128, 12.984], [9.76, 6.154, 21.201], [4.603, 5.604, 16.598], [6.276, 10.047, 16.004], [9.486, 8.125, 14.489], [7.776, 3.837, 17.046], [1.623, 4.209, 12.789], [8.184, 4.572, 19.733], [7.022, 6.197, 15.313], [4.092, 7.09, 16.958], [10.107, 3.173, 17.896], [9.26, 9.447, 13.786], [10.442, 1.371, 15.544], [9.696, 3.849, 15.464], [7.594, 0.339, 13.089]]}, "structure_after_r2SCAN": {"cell_angstrom": [10.5, 10.5, 30.0], "elements": "O Si O O O O Si O O O Si O O O Si O O Si O Si O Si O O O Si O Si Si O Si Si O O O O Si O O O O O Si O O O O O Si Si Si Si O O O O O O O O Si O O Si Si Si O O Si O Si O Hf O O O Hf Hf Hf O O O Hf Hf O O O Hf Hf O O Hf O O O O Hf O O Hf Hf Hf O O O O O O Hf O Hf O O O O O Hf O Hf Hf O Hf O Hf O O O O O O Hf O Hf O O O O O Hf Hf O O O O O P P O Gd Gd O O Gd O O O O P O O O O P O O O O Gd", "tags": "101011110110010110111010100010111101110000100001001010100100000101101100222222211122122112121111122112221122211121212121212121212211221212111211111111111111111111111111", "positions_angstrom": [[4.452, 2.713, 16.137], [9.276, 6.598, 8.906], [5.816, 8.745, 13.434], [2.996, 5.014, 5.188], [7.69, 1.49, 11.315], [5.652, 4.085, 14.401], [0.123, 3.404, 12.019], [7.29, 7.279, 11.898], [1.563, 6.036, 6.919], [8.797, 6.296, 10.386], [9.559, 2.016, 14.388], [9.256, 2.443, 7.473], [2.486, 1.594, 8.913], [5.292, 6.236, 13.149], [8.118, 1.306, 7.362], [4.787, 8.148, 11.088], [8.539, 7.936, 15.447], [5.619, 5.34, 8.46], [3.678, -0.052, 11.755], [4.411, 9.676, 10.505], [10.006, 2.203, 12.89], [3.418, 9.474, 7.442], [2.98, 1.895, 13.386], [8.483, 7.932, 8.387], [3.757, 10.022, 14.451], [4.455, 5.193, 5.891], [5.246, 6.572, 5.529], [1.819, 4.564, 6.256], [3.995, 0.632, 13.226], [4.248, 5.209, 7.549], [5.032, 9.095, 14.844], [1.755, 2.848, 9.635], [0.332, 7.73, 14.965], [0.864, 2.462, 10.901], [0.328, 7.123, 8.852], [4.095, 3.919, 12.163], [5.775, 7.564, 12.256], [3.019, 3.832, 9.89], [0.644, 3.569, 8.76], [4.739, 2.2, 7.606], [10.146, 8.079, 6.478], [4.772, 8.794, 6.867], [8.56, 5.962, 11.985], [6.522, 4.073, 7.94], [7.016, 1.912, 6.328], [3.622, 9.763, 9.045], [6.17, 6.789, 7.987], [5.54, 1.018, 13.523], [5.922, 2.996, 6.849], [5.887, 7.631, 6.614], [6.581, 1.388, 10.191], [8.675, 8.676, 6.962], [8.035, 1.494, 14.386], [8.685, 10.321, 7.01], [5.874, 10.4, 10.42], [0.257, 4.085, 6.153], [2.465, 3.141, 6.777], [9.579, 4.583, 11.813], [2.119, 8.528, 7.296], [7.323, 1.287, 8.777], [10.026, 3.853, 7.606], [3.101, 0.407, 6.71], [5.366, 3.873, 5.589], [4.476, 3.809, 10.6], [0.922, 7.451, 7.358], [4.336, 4.126, 15.416], [5.395, 2.508, 10.322], [9.201, 5.213, 8.007], [2.864, 3.5, 13.136], [5.28, 5.131, 10.031], [3.167, 1.871, 7.457], [7.318, 8.254, 6.124], [9.646, 2.222, 22.864], [8.291, 9.226, 24.324], [3.04, 5.721, 24.334], [8.29, 5.721, 24.326], [9.658, 5.72, 22.857], [6.989, 3.969, 23.963], [9.658, 9.223, 22.855], [1.877, 0.678, 17.03], [5.483, 4.186, 19.004], [9.201, 9.161, 20.781], [1.744, 7.471, 23.964], [6.996, 7.472, 23.955], [4.374, 5.627, 20.831], [8.232, 0.486, 22.374], [5.841, 2.224, 24.392], [8.634, 0.497, 20.184], [6.671, 3.658, 20.428], [2.982, 3.964, 22.383], [-0.02, 0.583, 19.253], [1.736, 0.474, 23.971], [3.27, 0.584, 19.39], [4.987, 7.209, 17.851], [0.094, 7.359, 18.898], [1.714, 5.263, 20.236], [5.306, 0.537, 19.822], [0.588, 2.222, 24.394], [5.511, 3.969, 22.579], [10.436, 0.725, 17.164], [3.206, 3.938, 20.171], [4.406, 5.722, 22.862], [0.262, 3.969, 22.581], [5.85, 5.727, 24.384], [3.012, 7.626, 19.429], [8.23, 0.746, 17.121], [2.995, 7.474, 22.38], [5.51, 0.476, 22.579], [4.394, 2.223, 22.871], [8.255, 7.412, 17.914], [1.645, 0.562, 20.523], [4.897, 9.26, 20.738], [5.852, 9.22, 24.385], [7.193, 9.747, 19.095], [5.521, 7.473, 22.568], [2.77, 3.374, 18.321], [6.989, 0.474, 23.963], [1.672, 2.575, 20.593], [4.406, 9.223, 22.863], [10.168, 7.345, 16.919], [3.032, 2.225, 24.352], [1.432, 7.306, 20.416], [8.233, 3.963, 22.375], [3.372, 1.692, 17.623], [0.599, 5.725, 24.388], [1.375, 9.201, 21.0], [3.04, 9.225, 24.336], [4.632, 2.359, 20.777], [0.262, 0.476, 22.58], [2.981, 0.485, 22.385], [4.842, 7.388, 20.003], [6.976, 1.702, 20.112], [1.738, 3.969, 23.97], [8.283, 2.224, 24.343], [5.284, 0.97, 17.885], [0.273, 7.472, 22.571], [3.029, 4.291, 14.552], [8.246, 7.474, 22.37], [8.619, 7.391, 20.03], [7.752, 9.328, 17.171], [9.442, 2.218, 20.855], [0.598, 9.219, 24.387], [2.497, 6.901, 16.88], [9.84, 9.308, 17.176], [4.435, 7.732, 15.511], [6.392, 5.398, 13.934], [9.255, 3.83, 16.562], [9.372, 6.742, 13.239], [6.488, 1.669, 15.947], [10.405, 3.93, 19.835], [6.762, 6.698, 19.863], [9.579, 5.29, 16.881], [6.845, 5.492, 17.76], [7.428, 4.976, 12.886], [9.693, 5.921, 20.808], [4.504, 5.397, 16.422], [6.178, 9.738, 15.824], [9.503, 7.964, 14.203], [7.735, 3.59, 16.648], [1.434, 4.059, 12.717], [8.108, 4.345, 19.323], [6.868, 6.034, 15.186], [3.954, 6.876, 16.721], [10.051, 2.922, 17.524], [9.263, 9.234, 13.429], [10.479, 1.062, 15.235], [9.659, 3.533, 15.103], [7.48, 0.048, 12.806]]}, "run_times": ["melt and quench of 2 cells with the learned potential PET-MAD, 64 runs (168 atoms): 2,026 to 5,715 s each on 4 vCPUs (AMD EPYC, Intel Xeon).", "r²SCAN relaxation in VASP, 127 runs (168 atoms): 1,042 to 12,945 s each on 16 vCPUs (AMD EPYC, Intel Xeon).", "HSE06 single point in VASP, 4 runs (168 atoms): 2,112 to 3,821 s each on 16 vCPUs (AMD EPYC)."]}